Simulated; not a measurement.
{"formula": "Cs4Au2O", "space_group": "C2/m", "property": "refractive index and optical absorption", "method": {"name": "r²SCAN by independent particles, moved to HSE06's gap, without excitons, local fields, phonons or spin–orbit coupling", "program": "dft", "known_error": "In our tests on 54 crystals with direct gaps over 1.2 eV, it missed the refractive index measured below the gap by 3% on average, while Abbe numbers were about a quarter too high, and absorption near the edge was often only half the measured."}, "notes": ["If p, d or f levels of Au form a band edge, spin–orbit coupling mixes them, which can brighten a weak or forbidden transition, though not one that parity forbids, and can shrink the spread between polarisations.", "The onsets share the error of HSE06's gap. In our tests on 150 semiconductors to which it gave 1 to 4 eV, HSE06 missed the measured gap by 0.3 eV on average, and was up to about 1 eV too narrow in ionic ones.", "Coordinates of k are in the reciprocal axes of the conventional cell.", "The remaining notes are on the crystal's structure and ground state.", "In an intermetallic compound, boride, carbide or silicide of a transition metal, the gap in r²SCAN can be too wide as well as too narrow."], "caution": "Some of these results are doubtful; see the notes after them.", "structure": {"cell": {"a": 13.925, "b": 4.473, "c": 9.512, "beta": 115.53}, "sites": [["Cs", "4i", 0.0606, 0, 0.3273], ["Cs", "4i", 0.3536, 0, 0.9532], ["Au", "4i", 0.3493, 0, 0.3375], ["O", "2a", 0, 0, 0]], "relaxed_in": "r²SCAN", "starting_structure": "a calculated one from the Alexandria database"}, "values": {"refractive_index_at_long_wavelengths": 2.09, "electronic_permittivity": 4.37, "refractive_index_at_589_nm": 2.28, "refractive_index_at_589_nm_by_polarisation": {"at 18° from a": 2.23, "along b": 2.26, "at 43° from c": 2.35}, "birefringence_at_long_wavelengths": 0.065, "birefringence_at_589_nm": 0.125, "abbe_number": null, "onset_of_direct_absorption_at_1_per_μm_eV": 2.36, "onset_above_band_gap_eV": 0.67, "onset_of_direct_absorption_at_10_per_μm_eV": 2.84, "direct_absorption_at_589_nm_per_μm": 0.3, "efficiency_of_an_ideal_solar_cell_0.5_μm_thick_by_direct_absorption_percent": 12.8}, "ground_state": {"method": "r²SCAN", "program": "dft", "energy_above_hull_meV_per_atom": 38, "magnetic_order": "none"}, "notes_on_the_results": {"notes": ["Every transition is moved up by 0.71 eV, which makes the least direct gap 1.86 eV, as in HSE06. The band gap in HSE06 is 1.69 eV, and without phonons nothing is absorbed between the two.", "The transition across r²SCAN's least direct gap, at the zone-boundary point k = (1, 0, −0.5), is weak: its Kane energy 2|p|²/m is 0.05 eV, as a mean over polarisations. The first transition at that point whose mean Kane energy is 1 eV or more lies 2.19 eV higher.", "Direct absorption that is under 1 per μm, but can still matter in a thick piece, begins at the least direct gap of 1.86 eV.", "Some polarisation reaches 1 per μm at 2.27 eV, and at 2.40 eV all of them do, a spread of 0.13 eV. The first polarisation lies at 7° from c and the last along b, 90° apart.", "Up to 9 eV, the mean ε₂, smoothed by 0.1 eV, has peaks of 2.2 at 3.3 eV and 7.1 at 4.7 eV.", "Light of 589 nm lies above the direct gap, so the index there is the real part of a complex one, which we haven't tested and which can change fast with the wavelength. The mean index rises by 0.2235 from 656 to 486 nm, for an Abbe number of 5.7, which doesn't count, since the crystal absorbs at or near those wavelengths.", "Sunlight (AM1.5G) offers 22.7 mA/cm² above the band gap of 1.69 eV, of which a film 500 nm thick on a mirror, with no reflection at its front, absorbs 10.1 by direct transitions. With only the radiative loss of a perfect absorber with that gap, a film's efficiency would be 12.8%."]}, "run_times": {"this_property": ["HSE06 single point with band energies (7 atoms, 54 k-points, bands at 5 k-points): 23 s on 16 vCPUs (Intel Xeon).", "r²SCAN single point with independent-particle optics (7 atoms, 81 k-points, 86 bands, k·p interpolation between the k-points): 47 s on 4 vCPUs (Intel Xeon).", "r²SCAN single point with independent-particle optics (7 atoms, 81 k-points, 1 k-point for the optics, 13 empty bands): 15 s on 4 vCPUs (Intel Xeon).", "Together these used 10 vCPU-minutes."]}}